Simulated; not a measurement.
{"formula": "Ca4AsNTe", "space_group": "Cmcm", "property": "core-level binding energy in X-ray photoemission", "of": {"line": "Te 3d5/2"}, "method": {"name": "HSE06 without the valence electrons' spin–orbit coupling, with a core electron taken out of one atom in a supercell of 56 atoms, and the valence electrons relaxed (ΔSCF)", "program": "dft", "known_error": "In our tests without moments, this calculation in HSE06 put 15 measured lines of elements past Ti too low by 0.4 to 2.8 eV, so only differences between one element's crystals should be set against measurements."}, "notes": ["The hole leaves the supercell charged. The DFT code adds 0.23 eV for its periodic images, with the electrons' permittivity of 6.7 to 7.2 that it gives in r²SCAN.", "Counted from the valence band's top, an energy tells as much of that top as of the atom's charge, and a spectrum that is counted from the Fermi level would lie higher.", "If the valence band's top is mainly of the p states of Te, spin–orbit coupling would raise it, and the energy with it, by tenths of an eV.", "The energies are the calculation's own, with no measured line to set their scale. In the supercell, the DFT code's search for a lower state of the electrons was off. Satellites, vibrations and surfaces are left out.", "The remaining notes are on the crystal's structure and ground state.", "Without spin–orbit coupling, a narrow gap in r²SCAN+rVV10 of a compound of Sb, Te, Hg or Tl can be too wide as well as too narrow."], "values": {"binding_energy_from_the_valence_band_top_eV": 569.83, "counted_from": "the valence band's top"}, "structure": {"cell": {"a": 6.635, "b": 15.467, "c": 6.642}, "sites": [["Ca", "4c", 0, 0.0831, 0.25], ["Ca", "4c", 0, 0.4031, 0.25], ["Ca", "8d", 0.25, 0.25, 0], ["As", "4c", 0, 0.8872, 0.25], ["N", "4c", 0, 0.2505, 0.25], ["Te", "4c", 0, 0.6042, 0.25]], "relaxed_in": "r²SCAN+rVV10", "starting_structure": "a calculated one from the Alexandria database"}, "ground_state": {"method": "r²SCAN+rVV10", "program": "dft", "energy_above_hull_meV_per_atom": 8, "magnetic_order": "none"}, "notes_on_the_results": {"notes": ["The same calculation in plain r²SCAN gives 572.83 eV. Part of that difference is the core's own, and alike in all of the element's crystals."]}, "run_times": {"this_property": ["HSE06 single point (14 atoms, 24 k-points): 24 s on 16 vCPUs (AMD EPYC).", "r²SCAN DFPT permittivity and Born charges with their ground state (14 atoms, 120 k-points, further k-points of its own for the field's response): 86 s on 16 vCPUs (AMD EPYC).", "pydefect, image-charge correction: 2 s on 4 vCPUs (AMD EPYC).", "HSE06 ΔSCF core-level binding energy from a ground state and a spin-polarised core-hole run (56 atoms, 8 k-points): 53 min on 32 vCPUs (Intel Xeon).", "r²SCAN+rVV10 single point (14 atoms, 32 k-points): 18 s on 4 vCPUs (AMD EPYC).", "r²SCAN single point (14 atoms, 32 k-points): 20 s on 4 vCPUs (AMD EPYC).", "r²SCAN ΔSCF core-level binding energy from a ground state and a spin-polarised core-hole run (56 atoms, 8 k-points): 2.1 min on 16 vCPUs (AMD EPYC).", "Together these used 29 vCPU-hours."]}}